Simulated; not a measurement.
{"formula": "NbGe2", "space_group": "P6_222", "property": "surface energy and work function", "of": {"face": "(1 1 -2 1)", "termination": "NbGe2, with NbGe2 at 0.39 Å and NbGe2 at 0.78 Å beneath it as cut"}, "method": {"name": "r²SCAN on a slab", "program": "dft", "known_error": "In our r²SCAN tests, work functions were 0.2 eV too low on average and up to 0.7 (37 faces of 16 crystals), and five elements' mean surface energies within 21% of measurement; compounds' are untested."}, "notes": ["The surface stress is rough: in our test on one face of a metal, it went from 0.8 to 1.9 N/m with the mesh and the thickness.", "The cut breaks 25.7 Nb–Ge (2.68 to 2.91 Å), 12.8 Ge–Ge (2.66 to 2.91 Å) and 6.4 Nb–Nb (3.36 Å) bonds per nm², for the two new faces together.", "The slab is bare and stoichiometric. A learned potential (PET-OMat) chose its cut and starting positions, from which r²SCAN relaxed it. A reconstruction may have been missed, and no other thickness was tried."], "structure": {"cell": {"a": 4.981, "c": 6.773}, "sites": [["Nb", "3c", 0.5, 0, 0], ["Ge", "6i", 0.1633, 0.3266, 0]], "relaxed_in": "r²SCAN", "starting_structure": "a calculated one from the Materials Project", "slab": {"atoms": 45, "thickness_A": 11.7, "surface_cell": {"a": 8.41, "b": 8.41, "gamma": 61.7}}}, "values": {"surface_energy_J_per_m2": 1.49, "work_function_eV": 4.32, "tensile_surface_stress_averaged_over_directions_N_per_m": 1.2, "outer_atoms_move_out_from_slab_middle_A": {"Ge": -0.02, "Nb": -0.26}}, "ground_state": {"method": "r²SCAN", "program": "dft", "energy_above_hull_meV_per_atom": 0, "magnetic_order": "none"}, "run_times": {"this_property": ["The learned potential PET-OMat, first guess at the structure, which DFT may not use (9 atoms): 11 s on 4 vCPUs (AMD EPYC).", "The learned potential PET-OMat, screening and relaxations of candidate slabs, 3 runs (at most 112 atoms): from 31 s (1 face) to 2.4 min (14 faces) on 16 vCPUs, summing to 3.7 min.", "r²SCAN relaxation in a fixed cell, 5 runs (cell with vacuum): from 2.4 min (18 atoms, 64 k-points, 6 steps) to 30 min (54 atoms, 24 k-points, 7 steps) on 16 vCPUs, summing to 54 min.", "r²SCAN single point, 6 runs: from 33 s (18 atoms, 121 k-points, cell with vacuum) to 3.4 min (45 atoms, 49 k-points, cell with vacuum) on 16 vCPUs, summing to 10 min.", "r²SCAN single point, 3 runs (9 atoms): from 48 s (1,210 k-points) to 3.8 min (1,408 k-points) on 4 vCPUs (AMD EPYC), summing to 7.9 min.", "Together these used 19 vCPU-hours.", "These runs were for 5 cuts of its faces together."]}}